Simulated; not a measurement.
{"formula": "Th(HPO3)2", "space_group": "P-3m1", "property": "orbital make-up of the electronic states", "method": {"name": "r²SCAN+rVV10, with Löwdin's projections of the states", "program": "our DFT code", "known_error": "In our tests on 61 crystals, our DFT code and VASP agreed within 0.05 eV on a centre and 1 point on a share nine times in ten, but another choice of orbitals often changes a share by 10 to 60% of itself, and typically moves a centre by 0.1 eV, or by 0.3 for an early metal's d and 0.7 for a metal's p."}, "notes": ["Our DFT code projects the states on free atoms' orbitals, made orthogonal by Löwdin's method, and our own script averages over energy, so counts and shares are approximate.", "A shell's centre is the mean energy of the middle 80% of its filled states, over all its element's atoms, and its marks are the means around their 10% and 90% points. Its count includes its share of the bonds, so a formally empty shell has one too.", "What a shell has below the lowest energy that is counted, as in the 2s bands of N, O and F, is left out, so its count can be short.", "Energies are from the valence-band top, and states are counted down to −12 eV. A shell may have gaps between its marks, so its centre is a mean and needn't be a level. Weight in a distant band can pull a mark far out, and the centre too.", "The shares of the highest filled and the lowest empty state are means over any states that are degenerate with them. Those within 0.3 eV can differ, since a flatter band nearby can outweigh that state.", "In reality the 5f states of Th are much changed by spin–orbit coupling and by correlation, which are left out, so their figures are only a rough guide.", "The rest of the states lies in shells that aren't named, such as most elements' outer s, or in no orbital, as between the atoms. Most metals' empty p shells aren't projected on, so their neighbours' counts and shares take in part of that weight.", "The d shell of Th is wide enough to take in part of the neighbours' states, so its weight in the filled states can be too high.", "The f shell of Th is empty in the free atom, so its count is mixed in from other states, and its weight in the filled states depends much on the projection.", "r²SCAN puts the empty f levels of Th too low, so their share of the lowest empty states can be too high.", "These states are calculated without spin–orbit coupling, which would split Th 5f and Th 6d.", "The remaining notes are on the crystal's structure and ground state.", "The gap in r²SCAN+rVV10 is typically 20 to 30% too narrow, by our tests."], "values": {"filled_shells": {"Th 6d": {"electrons_per_atom": 1.4, "centre_eV": -3.46, "lower_mark_eV": -7.0, "upper_mark_eV": -1.2}, "Th 5f": {"electrons_per_atom": 0.6, "centre_eV": -2.42, "lower_mark_eV": -4.9, "upper_mark_eV": -0.8}, "H 1s": {"electrons_per_atom": 1.0, "centre_eV": -3.61, "lower_mark_eV": -7.9, "upper_mark_eV": -0.9}, "P 3p": {"electrons_per_atom": 1.4, "centre_eV": -4.92, "lower_mark_eV": -6.7, "upper_mark_eV": -3.0}, "O 2p": {"electrons_per_atom": 4.9, "centre_eV": -2.33, "lower_mark_eV": -5.5, "upper_mark_eV": -0.6}}, "shares_within_0.3_eV_of_the_valence_band_top_percent": {"O 2p": 98, "Th 5f": 1, "the rest": 1}, "shares_within_0.3_eV_of_the_conduction_band_bottom_percent": {"Th 5f": 95, "Th 6d": 1, "P 3p": 1, "the rest": 3}, "shares_of_the_highest_filled_state_percent": {"O 2p": 100}, "shares_of_the_lowest_empty_state_percent": {"Th 5f": 81, "Th 6d": 3, "P 3p": 2, "H 1s": 1, "the rest": 13}}, "structure": {"cell": {"a": 5.841, "c": 5.215}, "sites": [["Th", "1a", 0, 0, 0], ["H", "2d", "1/3", "2/3", 0.4023], ["P", "2d", "1/3", "2/3", 0.6706], ["O", "6i", 0.1893, 0.8107, 0.7572]], "relaxed_in": "r²SCAN+rVV10", "starting_structure": "a calculated one, made by putting other elements into a structure from the Materials Project or the Crystallography Open Database and relaxing it with the learned potential PET-OMat"}, "ground_state": {"method": "r²SCAN+rVV10", "program": "our DFT code", "energy_above_hull_meV_per_atom": 14, "magnetic_order": "none"}, "run_times": {"this_property": ["Our DFT code, r²SCAN+rVV10 single point with density of states (11 atoms, 5×5×5 k-mesh, 11×11×11 k-mesh for the density of states): 6 s on 16 vCPUs (AMD EPYC)."]}}